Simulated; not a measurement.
{"formula": "TiVN", "space_group": "P2_1/c", "property": "band gap", "method": {"name": "HSE06, without phonons or spin–orbit coupling", "program": "dft", "known_error": "In our tests HSE06 closed several narrow gaps, of up to 0.3 eV, and an optical one of 0.75 eV. A zero can also be false where the real crystal has a lower symmetry."}, "notes": ["The calculation keeps the crystal's symmetry, so it could miss a gap that needs orbitals or charges to order, or atoms to pair."], "structure": {"cell": {"a": 5.005, "b": 4.603, "c": 5.818, "beta": 90.2}, "sites": [["Ti", "4e", 0.0829, 0.2475, 0.1266], ["V", "4e", 0.4203, 0.7402, 0.1145], ["N", "4e", 0.2616, 0.5039, 0.3744]], "relaxed_in": "r²SCAN", "starting_structure": "a calculated one from the Alexandria database"}, "values": {"band_gap_eV": 0.0}, "ground_state": {"method": "r²SCAN", "program": "dft", "energy_above_hull_meV_per_atom": 97, "band_gap_eV": 0.0, "magnetic_order": "none"}, "notes_on_the_results": {"notes": ["The remaining notes are on the crystal's structure and ground state.", "The crystal lies 97 meV per atom above another structure of this formula, one from our own calculations in space group P4/nmm."]}, "run_times": {"this_property": ["HSE06 single point with band energies (12 atoms, 108 k-points, bands at 13 k-points): 31 s on 16 vCPUs (Intel Xeon).", "HSE06 single point (12 atoms, 108 k-points): 28 s on 16 vCPUs (Intel Xeon).", "Together these used 16 vCPU-minutes."]}}